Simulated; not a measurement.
{"molecule": "RhF", "what": "The cross section and rate for the ionisation of rhodium monofluoride by electrons, with its polarisability, in the gas", "formula": "FRh", "about": "Each species is calculated as one molecule in vacuum, in its lowest form found. Molecules are chosen to fill series, and some have never been made.", "series": ["The ions of MF, in the gas", "The ions of RhX, in the gas", "The ions of RhHₙF, in the gas", "The ions of RhFₙ, in the gas", "The ions of RhFClₙ, in the gas", "The ions of RhF(CO)ₙ, in the gas"], "method": {"structure": "The lowest form found of the neutral, a triplet, from starts that the learned potential OrbMol-v2 proposed. It was relaxed in ωB97X-D3(BJ), in PySCF.", "cross_section": "The binary-encounter-Bethe (BEB) model of Kim and Rudd (Phys. Rev. A 50, 3954), a formula with no fitted constant, on the binding and kinetic energies of Hartree–Fock orbitals from PySCF 2.15.1. Those are in def2-TZVP. The level with the largest share (69%) of the orbital that ωB97X-D3(BJ)'s ion lacks is moved to ωB97M-V's vertical ionisation energy, as is any that lies above that, and the others keep Hartree–Fock's energies, which are often too deep. The rates depend strongly on those levels, so they're rougher than the peak. It's the total over all the ions that a collision gives, but leaves out excitation followed by autoionisation. Orbitals of like energies are listed together. Atoms beyond Ne have that basis uncontracted, and SBKJC core potentials, after Huo and Kim (Chem. Phys. Lett. 319, 576). Ionisation from those cores is left out.", "on_G₀W₀'s_levels": "The same sum, on ωB97X-D3(BJ)'s orbitals in that basis, with their binding energies from PySCF's G₀W₀ (density-fitted, by analytic continuation), and with no level moved. Each estimates a band of the photoelectron spectrum, without spin–orbit coupling, though beyond about 20 eV a real band often breaks up into satellites. Levels that DFT puts deeper than 40 eV only keep DFT's energies, and are marked so. A level's make-up is Löwdin's, in the free atoms' orbitals. Each spin has levels of its own, which only roughly stand for the ion's multiplets.", "dipole_and_polarisability": "ωB97M-V without its VV10 term, in PySCF, with all electrons in x2c-TZVPPall and diffuse functions. The polarisability is the electronic part alone, from the dipole in small static fields."}, "checks_against_measurements": ["On 1 measured peak cross section of a transition metal's compound, BEB on Hartree–Fock's levels is off by 0.30 Å² (2.0%), but that is too few to judge. BEB on G₀W₀'s levels is off by 9.7%.", "The rates, and the cross sections away from the peak, aren't checked.", "On 23 measured first photoelectron bands of transition metals' compounds (mostly closed shells), G₀W₀ is off by a mean of 0.25 eV (2.6%) and at most 0.7 eV, which passes the limit of 5% that was set beforehand. Their deeper levels aren't checked.", "On 16 measured polarisabilities (of hydrides, halides, three metallocenes and OsO4), ωB97M-V is off by a mean of 0.31 Å³ (3.6%), which passes the limit of 6% that was set beforehand, as do its trends. It had no case like this one, so this counts as unchecked."], "doubts": ["Some of these results are doubtful; see the notes after them."], "vertical_ionisation_energy_eV": {"ωB97M-V": 9.29, "PBE0-D3(BJ)": 9.19, "r²SCAN-D4": 9.09, "B2GP-PLYP-D3(BJ)": 9.28, "CCSD(T)": 9.23}, "Hartree–Fock_orbitals_[binding_eV,kinetic_eV,electrons]": [[10.1, 72.4, 1], [10.7, 77.2, 3, "moved to the ionisation energy"], [11.6, 83.9, 1], [12.3, 75.3, 1], [12.3, 85.9, 1], [12.8, 76.1, 1], [13.3, 77.7, 1], [14.3, 75.8, 1], [14.6, 76.5, 2], [15.0, 74.7, 1], [15.8, 77.5, 1], [38.2, 105.5, 2], [61.8, 65.1, 3], [66.2, 64.8, 3], [99.6, 43.2, 1], [103.1, 42.9, 1], [711.2, 1013.4, 2]], "BEB_cross_section_Å²": {"10 eV": 0.0885, "12 eV": 0.433, "15 eV": 1.21, "20 eV": 2.69, "30 eV": 4.67, "50 eV": 6.37, "70 eV": 6.91, "100 eV": 7.01, "200 eV": 6.05, "500 eV": 3.83, "1000 eV": 2.4}, "its_peak": {"eV": 90, "Å²": 7.03}, "BEB_rate_coefficient_for_Maxwellian_electrons_m³_per_s": {"kT = 2 eV": {"value": 2.3e-16, "with_the_methods'_highest_and_lowest_ionisation_energies": [2.3e-16, 2.5e-16]}, "kT = 3 eV": {"value": 1.7e-15, "with_the_methods'_highest_and_lowest_ionisation_energies": [1.7e-15, 1.8e-15]}, "kT = 5 eV": {"value": 1e-14, "with_the_methods'_highest_and_lowest_ionisation_energies": [1e-14, 1e-14]}, "kT = 10 eV": {"value": 4.9e-14, "with_the_methods'_highest_and_lowest_ionisation_energies": [4.9e-14, 5e-14]}}, "on_G₀W₀'s_levels": {"G₀W₀_levels_[binding_eV,kinetic_eV,electrons,make-up]": [[9.0, 72.0, 2, "96% Rh 4d"], [9.2, 80.8, 1, "77% Rh 4d, 21% F 2p"], [9.6, 72.7, 1, "65% Rh 4d, 23% F 2p"], [10.0, 82.9, 1, "71% Rh 4d, 27% F 2p"], [10.3, 73.8, 2, "98% Rh 4d"], [10.5, 85.2, 1, "64% Rh 4d, 34% F 2p"], [12.1, 78.1, 1, "91% F 2p"], [12.7, 76.4, 1, "78% F 2p, 22% Rh 4d"], [13.1, 77.1, 3, "73% F 2p, 26% Rh 4d"], [14.1, 79.6, 1, "66% F 2p, 31% Rh 4d"], [33.2, 107.2, 2, "95% F 2s"], [55.3, 65.3, 3, "100% Rh 4p", "DFT's"], [56.6, 65.2, 2, "100% Rh 4p", "DFT's"], [58.0, 65.3, 1, "99% Rh 4p", "DFT's"], [89.5, 43.7, 2, "100% Rh 4s", "DFT's"], [670.9, 1012.9, 2, "100% F 1s", "DFT's"]], "BEB_cross_section_Å²": {"10 eV": 0.142, "12 eV": 0.743, "15 eV": 1.89, "20 eV": 3.64, "30 eV": 5.82, "50 eV": 7.63, "70 eV": 8.17, "100 eV": 8.2, "200 eV": 6.97, "500 eV": 4.36, "1000 eV": 2.72}, "its_peak": {"eV": 85, "Å²": 8.26}, "BEB_rate_coefficient_for_Maxwellian_electrons_m³_per_s": {"kT = 2 eV": 3.6e-16, "kT = 3 eV": 2.5e-15, "kT = 5 eV": 1.4e-14, "kT = 10 eV": 6.3e-14}, "agreement": "Its first level, at 9.00 eV, is 3% below ωB97M-V's vertical ionisation energy without its spin–orbit shift. Its peak is 17% above that on Hartree–Fock's levels, and its rate at kT = 3 eV is 49% above theirs."}, "in_ωB97M-V": {"dipole_moment_D": 5.05, "mean_polarisability_Å³": 4.32}, "atoms_in_ωB97X-D3(BJ)_Å": "Rh 0.000 0.000 0.000; F -1.264 -1.402 -0.375", "notes_on_the_results": {"doubts": ["In r²SCAN-D4, RhF slid away from the electronic state that it started in."]}, "run_times": ["ωB97X-D3(BJ) relaxations of a neutral species, with its vibrations, and its single points in four functionals and with spin–orbit coupling, and its ions at that structure, its Hartree–Fock orbitals and its dipole in small fields, in PySCF (2 atoms): 389 s on 4 vCPUs (AMD EPYC).", "ωB97X-D3(BJ) single points of a neutral and its cation, with the neutral's Hartree–Fock orbitals and G0W0 levels, in PySCF (2 atoms): 9 s on 4 vCPUs (AMD EPYC)."]}